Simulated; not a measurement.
{"formula": "PtO2", "space_group": "P6_3mc", "property": "point defect", "of": {"defect": "Pt vacancy"}, "method": {"name": "HSE06 supercell at one k-point, with the atoms held where r²SCAN+rVV10 left them after a search in PBEsol, and corrected for its size", "program": "VASP 6.6.1, with our DFT code for the band gap and the permittivities, and pydefect 0.10.1 for the correction"}, "notes": ["Charges from +2 to −4 were calculated, in a supercell of 72 atoms whose images lie 10.3 Å apart. There, at one mean-value k-point, away from Γ, VASP relaxed 51 defect structures with PBEsol, and then, with r²SCAN+rVV10, the best at each charge that the defect held. A relaxation stops, often at its first step in the second functional, once it is predicted to gain under 4 meV more in the first or 8 meV in the second, and that gain is counted. One that runs out of steps may have up to 50 meV left. The size correction (after Kumagai and Oba) uses a static permittivity of 3.7 to 12.9 by axis.", "The remaining notes are on the crystal's structure and ground state.", "In our tests on compounds of Rh, Ir, Pd, Pt or Au with oxygen or a halogen, the gap in r²SCAN+rVV10 was typically 30 to 50% narrower than HSE06's, which may itself be too wide."], "caution": "Some of these results are doubtful; see the notes after them.", "structure": {"cell": {"a": 3.118, "c": 8.246}, "sites": [["Pt", "2b", "1/3", "2/3", 0], ["O", "2a", 0, 0, 0.1133], ["O", "2b", "1/3", "2/3", 0.387]], "relaxed_in": "r²SCAN+rVV10", "starting_structure": "a calculated one from the Materials Project"}, "values": {"stable_charges": null, "transition_levels": null}, "ground_state": {"method": "r²SCAN+rVV10", "program": "our DFT code", "energy_above_hull_meV_per_atom": 73, "magnetic_order": "none"}, "notes_on_the_results": {"notes": ["VASP then ran HSE06 on six of the defect's structures and on the perfect cell, with the atoms held. Those are the states that were stable in r²SCAN or might become so, and the hybrid hasn't tested any other charge. The valence-band top is the perfect cell's highest level, moved by r²SCAN's step from its k-point to the true top, and the gap of 3.0 eV is HSE06's by our DFT code. These values leave out spin–orbit coupling, which widens the ground state's gap by 0.02 eV.", "Its levels in HSE06 aren't settled, since not every run finished soundly.", "Counting from the valence-band top, the study from r²SCAN+rVV10's energies, in the same gap, has (0/−1) at 0.84 eV; (−1/−2) at 2.41 eV; (−2/−3) at 2.99 eV.", "These further numbers aren't settled. By HSE06's own states, at +2, −1, −2, −3 and −4, (+2/−1) lies 0.04 eV above the valence-band top, (−1/−2) lies 0.63 eV below the conduction-band bottom and (−2/−3) lies 0.14 eV below the conduction-band bottom.", "The remaining notes are on the crystal's structure and ground state.", "The crystal lies 73 meV per atom above another structure of this formula, a measured one (COD 1530633) in space group Pnnm."], "on_the_method": {"known_error": "This sort of defect wasn't checked systematically, but donors' levels deeper than 0.1 eV were 0.3 eV from measured ones on average, and anion vacancies' 0.5 eV."}}, "run_times": {"this_property": ["Our DFT code, r²SCAN single point, 2 runs (6 atoms): 5 s (192 k-points) and 7 s (720 k-points) on 4 vCPUs (AMD EPYC).", "Our DFT code, r²SCAN single point with band energies, 3 runs (6 atoms, 192 k-points): from 6 s (bands at 30 k-points) to 8 s (bands at 89 k-points) on 4 vCPUs (AMD EPYC), summing to 20 s.", "Our DFT code, HSE06 single point with band energies (6 atoms, 192 k-points, bands at 5 k-points): 35 s on 16 vCPUs (Intel Xeon).", "Our DFT code, r²SCAN single point with band energies (6 atoms, 324 k-points, bands at 4 k-points): 9 s on 4 vCPUs (Intel Xeon).", "Our DFT code, r²SCAN DFPT Γ-point phonons, permittivity and Born charges with their ground state (6 atoms, 324 k-points, further k-points of its own for the field's response): 71 s on 4 vCPUs (Intel Xeon).", "pydefect, finite-size charge corrections, 49 runs: 2 to 3 s each on 4 vCPUs, summing to 1.9 min.", "Its runs, timed or not, include those on the perfect crystal, and the semilocal search for the defect's structures."]}}